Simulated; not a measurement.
{"formula": "Cs2HgI", "space_group": "Cmcm", "property": "plasma frequency and Fermi velocity", "method": {"name": "r²SCAN+rVV10", "program": "The DFT code and BoltzTraP2 26.3.1", "known_error": "In our tests on 28 metals, its plasma frequencies missed the measured ones by 13% in the median and were mostly too high, most of all in the magnets Fe and FeSn, at 1.7 and 2.6 times the measured."}, "notes": ["BoltzTraP2 interpolated the bands from 1656 irreducible k-points. The sums over the Fermi surface are at 300 K, without spin–orbit coupling. The plasma frequency is Drude's, unscreened. All electrons are taken to have one mean free path λ, which isn't calculated. Correlations that make electrons heavier are left out."], "values": {"plasma_frequency_eV": 2.26, "rms_fermi_velocity_1e5_m_per_s": 4.9, "resistivity_times_mean_free_path_1e-16_ohm_m2": 49.9, "lowest_plasma_frequency_eV": 0.33, "highest_plasma_frequency_eV": 3.22, "resistivity_times_mean_free_path_along_best_axis_1e-16_ohm_m2": 27.3, "resistivity_times_mean_free_path_along_worst_axis_1e-16_ohm_m2": null}, "structure": {"cell": {"a": 5.513, "b": 29.52, "c": 5.177}, "sites": [["Cs", "4c", 0, 0.0649, 0.25], ["Cs", "4c", 0, 0.3218, 0.25], ["Hg", "4c", 0, 0.473, 0.25], ["I", "4c", 0, 0.193, 0.25]], "relaxed_in": "r²SCAN+rVV10", "starting_structure": "a calculated one from the Alexandria database"}, "ground_state": {"method": "r²SCAN+rVV10", "program": "dft", "energy_above_hull_meV_per_atom": 58, "magnetic_order": "none"}, "notes_on_the_results": {"notes": ["The plasma frequency is 3.22 eV along c, 2.20 along a and 0.33 along b, with a root mean square of 2.26. On their own k-mesh, these sums have 0.43 states per eV and atom at the Fermi level.", "The resistivity times λ is 27.3 × 10⁻¹⁶ Ω m² along c, 43.5 along a and 2100 along b, with a harmonic mean of 49.9. A product of over 999 isn't given as a value, since it is only rough, and the k-mesh's noise can make it far too low."]}, "run_times": {"this_property": ["r²SCAN+rVV10 single point with band energies, 10 runs (8 atoms, 120 k-points): from 20 s (bands at 48 k-points) to 98 s (bands at 828 k-points) on 16 vCPUs (Intel Xeon), summing to 8.0 min.", "BoltzTraP2, band interpolation and Boltzmann transport, 5 runs (8 atoms, 3 bands): from 3 s (48 irreducible k-points) to 15 s (1,656 irreducible k-points) on 4 vCPUs, summing to 28 s.", "Together these used 2.2 vCPU-hours."]}}